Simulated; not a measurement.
{"formula": "SrLaMnO4", "space_group": "I4mm", "property": "electric field gradients and quadrupole couplings", "method": {"name": "r²SCAN+U (U = 1.7 eV on Mn)", "program": "dft", "known_error": "In our tests on 74 crystals, none a known magnet or with a U, 83 quadrupole couplings lay typically 10% from the measured ones, but small ones can be far off, and in four salts with nearly degenerate d orbitals Fe's Mössbauer splittings were mostly 1.6 to 3 times too large."}, "notes": ["The gradients are those of the magnetic state, whose order, uneven filling of the orbitals or slight distortion can give a site a gradient or an asymmetry that the structure's symmetry forbids.", "The remaining notes are on the crystal's structure and ground state.", "r²SCAN+U can choose the wrong magnetic order, or give one to a crystal that really has none."], "caution": "Some of these results are doubtful; see the notes after them.", "structure": {"cell": {"a": 3.847, "c": 12.774}, "sites": [["Sr", "2a", 0, 0, 0], ["La", "2a", 0, 0, 0.2856], ["Mn", "2a", 0, 0, 0.639], ["O", "2a", 0, 0, 0.4682], ["O", "2a", 0, 0, 0.8093], ["O", "4b", 0, 0.5, 0.1469]], "relaxed_in": "r²SCAN+U (U = 1.7 eV on Mn)", "starting_structure": "a calculated one from the Alexandria database"}, "values": {"sites": null}, "ground_state": {"method": "r²SCAN+U", "program": "dft", "energy_above_hull_meV_per_atom": 1, "magnetic_order": "ferromagnetic", "kind_of_order_is_decided_in_this_method": false}, "notes_on_the_results": {"notes": ["The gradients are for atoms at rest. Vzz is the tensor's principal value of largest size, in 10²¹ V/m², and η its asymmetry. C_Q is the size of eQVzz/h, for ⁵⁵Mn, which has spin 5/2 and Q = +330 mb (Stone, IAEA, INDC(NDS)-0833, 2021). A site's number counts its element's sites in the structure's order. None is given as a value, since a gradient at Mn didn't settle.", "The gradient at Mn didn't settle, since its Vzz of about +0.19 changes by 0.07 on a coarser mesh of k-points.", "Vzz at other sites: Sr −4.68, La −14.2, O1 +1.12, O2 +0.10, O3 +7.03.", "At another element's site that isn't called unsure, a coarser mesh of k-points may change the gradient by up to a quarter, or by 0.04 × 10²¹ V/m² where it is small.", "The remaining notes are on the crystal's structure and ground state.", "The magnetic order is undecided, since the lowest states are too close to rank with confidence.", "The Mn ions lie on a symmetry axis and, by a rough count from the net moment, may have their d level partly filled, and no run started from a Jahn–Teller distortion that alternates from ion to ion. So r²SCAN+U could have missed a gap that needs such a distortion, or an order of the orbitals or charges.", "The electrons with a U may settle in several states, and this is the lowest that a search found in this cell.", "The crystal comes out as a metal with its U, which suits insulators: a U favours moments, and an order of charges or orbitals that would open a gap can be missed."]}, "run_times": {"this_property": ["r²SCAN+U single point with electric field gradients, 2 runs (7 atoms, spin-polarised): 35 s (1,944 k-points) and 58 s (3,969 k-points) on 16 vCPUs (AMD EPYC)."]}}